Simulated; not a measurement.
{"formula": "KMgCrF6", "space_group": "P-31c", "property": "relaxed structure and formation energy", "method": {"name": "r²SCAN+U (U = 1 eV on Cr)", "program": "dft", "known_error": "On oxides and halides with a U in our tests, it missed measured formation enthalpies by 0.03 eV per atom and volumes by 1% on average. Its competing phases and elements may have used any of our builds. Put on one zero, their energies agreed within 0.13 meV per atom in nine of ten, but about one magnetic run in fifty ended in another state."}, "notes": ["A learned potential took the relaxation's first steps, and DFT finished it. No distortion of lower symmetry was looked for, except any that an order of spins or orbitals brings, so the crystal may be unstable against one.", "The hull is built from a list of measured and predicted phases of these elements, in the same method. Most of those were relaxed by a learned potential and then loosely by DFT, which in a few left the potential's cell as it was.", "The energies of the metals with a U, and of O₂, F₂ and Cl₂, each have a shift that is fitted to measured formation enthalpies.", "In our tests on fluorides of Cr and Co, the method favoured the metal's higher valence by about 0.2 eV per metal atom, which bears on the energy above the hull.", "The formation energy is relative to bcc K, hcp Mg, Cr's fitted energy and F₂'s fitted energy.", "Our list of phases has no other structure of this formula, so none was compared.", "In our tests on five chlorides and bromides, the gap in r²SCAN with a U was up to 1.5 eV too narrow. We have tested no fluoride, whose gap may be several eV too narrow.", "r²SCAN+U can choose the wrong magnetic order, or give one to a crystal that really has none."], "caution": "Some of these results are doubtful; see the notes after them.", "values": {"formation_energy_eV_per_atom": -3.35, "energy_above_hull_meV_per_atom": 8, "band_gap_eV": 4.23, "gap_is_direct": true, "least_direct_gap_eV": 4.23, "density_g_per_cm3": 2.83, "volume_Å3_per_atom": 14.94, "magnetic_order": "ferromagnetic", "kind_of_order_is_decided_in_this_method": false, "net_moment_μB_per_formula_unit": 3.0, "dimensions_of_bonding": 3, "is_polar": false, "nearest_neighbours_Å": {"Cr–F": 1.92, "Mg–F": 1.99, "K–F": 2.65}, "neighbours": {"K": "6 F at 2.65 Å [KF₆ octahedron, angles 79 to 101°]", "Mg": "6 F at 1.99 Å [MgF₆ octahedron, angles 78 to 95°]", "Cr": "6 F at 1.92 Å [CrF₆ octahedron, angles 81 to 94°]", "F": "1 Cr at 1.92 Å, 1 Mg at 1.99 Å and 1 K at 2.65 Å"}, "shortest_distances_of_other_pairs_Å": {"Mg–Cr": 3.01}, "lowest_mixture_of_other_formulas": [{"formula": "KCrF4", "space_group": "Pnma", "share_of_atoms": 0.667, "formation_energy_eV_per_atom": -3.113, "structure_is_from": "the Materials Project"}, {"formula": "MgF2", "space_group": "P4_2/mnm", "share_of_atoms": 0.333, "formation_energy_eV_per_atom": -3.849, "structure_is_from": "the Materials Project"}], "energy_above_that_mixture_meV_per_atom": 8}, "structure": {"cell": {"a": 5.21, "c": 11.436}, "sites": [["K", "2b", 0, 0, 0], ["Mg", "2c", "1/3", "2/3", 0.25], ["Cr", "2d", "2/3", "1/3", 0.25], ["F", "12i", 0.0106, 0.3778, 0.6575]], "relaxed_in": "r²SCAN+U (U = 1 eV on Cr)", "before_relaxation": {"source": "a calculated one from the Alexandria database", "space_group": "P-31c", "cell": {"a": 5.325, "c": 11.444}, "sites": [["K", "2b", 0, 0, 0], ["Mg", "2c", "1/3", "2/3", 0.25], ["Cr", "2d", "2/3", "1/3", 0.25], ["F", "12i", 0.0095, 0.3798, 0.6561]]}}, "notes_on_the_results": {"notes": ["The lowest orders that were compared lie within 1 meV per magnetic atom of each other, so in this method the crystal would order only below about 10 K, if at all, unless other pairs of spins couple more strongly.", "Through its 6 F, Mg shares edges with 3 Cr. Through its 6 F, Cr shares edges with 3 Mg. That count leaves out K.", "The relaxed crystal is itself among the listed phases, one from Alexandria.", "The magnetic order is undecided, since the lowest states are too close to rank with confidence.", "Occupations of the d shells' natural orbitals, out of 1 for each spin, with U = 1 eV on Cr: Cr, majority 0.98 × 2, 0.97, 0.24 × 2 and minority 0.20 × 2, 0.09 × 2, 0.08.", "The band gap is direct, at M. Both edges of the gap belong to the majority spin. The conduction bands are as low at a point near k = (0.63, −0.25, 0.25), to within 0.01 eV. Here k is in the reciprocal axes of the conventional cell."]}, "run_times": {"relaxation_and_ground_state": ["The learned potential PET-OMat, first guess at the structure, which DFT may not use (18 atoms): 11 s on 4 vCPUs (AMD EPYC).", "r²SCAN+U single point, 3 runs (18 atoms, spin-polarised): from 20 s (32 k-points, light settings) to 25 s (48 k-points) on 4 vCPUs (Intel Xeon), summing to 67 s.", "r²SCAN+U single point, 6 runs (spin-polarised): from 6 s to 19 s (both of those: 36 atoms, 16 k-points, light settings) on 16 vCPUs, summing to 67 s.", "r²SCAN+U relaxation (18 atoms, 48 k-points, spin-polarised, 6 steps): 9 s on 16 vCPUs (AMD EPYC).", "r²SCAN+U single point (18 atoms, 32 k-points, light settings): 25 s on 4 vCPUs (Intel Xeon).", "r²SCAN+U single point with band energies, 2 runs (18 atoms, 196 k-points, spin-polarised): 9 s (bands at 37 k-points) and 9 s (bands at 18 k-points) on 16 vCPUs (AMD EPYC).", "Together these used 32 vCPU-minutes."]}}